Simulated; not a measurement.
{"material": "amorphous Cu₆₂Y₃₈", "nominal_atomic_percent": {"Cu": 62.0, "Y": 38.0}, "how_its_cells_were_made": "The learned potential PET-MAD-S 1.6 cooled 6 melts of about 100 atoms (starting temperature 1600 to 1800 K) at 12 to 14 K/ps, with its pressure corrected to DFT's, to 45% of their starting temperature, and then to 300 K in a few ps. VASP, in r²SCAN at one k-point, without spin, then relaxed each glass's atoms and volume at 0 K. So fast a quench leaves more disorder than a real glass has, and the composition may really crystallise or unmix.", "cell": "Number 6 of 6. One cell's values scatter about the glass's.", "atoms_in_the_cell": {"Cu": 62, "Y": 38}, "structure": {"method": "A learned potential's quench, relaxed in r²SCAN by VASP.", "cubic_cell_side_angstrom": 12.375, "positions_angstrom": {"Cu": [[8.57, 3.3, 7.81], [4.96, 2.93, 11.71], [5.56, 10.79, 12.07], [6.15, 1.14, 10.34], [0.24, 0.49, 12.25], [0.96, 12.04, 5.32], [1.87, 8.57, 0.48], [7.15, 3.46, 2.61], [5.17, 11.21, 6.86], [3.42, 6.92, 5.79], [5.73, 8.54, 11.2], [3.93, 5.09, 10.71], [8.01, 6.84, 4.67], [1.76, 11.0, 7.73], [10.38, 5.62, 5.19], [4.09, 9.26, 1.05], [11.18, 7.74, 6.62], [12.11, 1.66, 10.0], [4.98, 0.42, 4.88], [2.26, 0.77, 1.41], [10.12, 0.16, 12.36], [3.68, 9.24, 7.34], [9.74, 8.73, 8.69], [3.3, 11.08, 5.39], [12.12, 5.86, 2.73], [3.27, 3.48, 4.85], [6.49, 4.35, 6.7], [8.49, 4.13, 11.92], [0.15, 0.71, 7.65], [9.49, 0.63, 4.41], [4.07, 2.2, 9.34], [9.37, 0.99, 6.94], [9.25, 8.64, 0.88], [9.12, 11.03, 8.27], [11.15, 7.24, 0.93], [9.67, 4.39, 9.74], [5.65, 6.71, 7.0], [10.61, 5.51, 11.73], [1.55, 2.89, 8.66], [3.39, 4.67, 0.78], [8.89, 8.86, 6.28], [1.71, 6.98, 7.63], [1.88, 0.52, 9.46], [2.62, 0.98, 3.88], [10.58, 8.53, 11.06], [0.99, 2.56, 5.18], [11.85, 10.49, 3.67], [0.36, 9.02, 8.24], [4.53, 0.63, 12.26], [7.13, 1.13, 3.51], [7.82, 9.19, 4.04], [5.67, 2.74, 4.89], [0.62, 8.77, 10.78], [11.3, 3.62, 3.91], [5.7, 6.61, 9.55], [7.02, 11.84, 8.73], [4.0, 7.04, 0.01], [11.39, 1.37, 5.58], [1.72, 5.22, 9.47], [12.13, 4.06, 10.29], [9.38, 2.17, 2.48], [0.53, 8.21, 2.58]], "Y": [[10.43, 8.11, 3.82], [7.56, 11.43, 5.6], [11.4, 3.37, 7.5], [5.58, 5.43, 4.23], [2.88, 1.22, 6.78], [11.64, 6.63, 9.17], [3.74, 4.69, 7.64], [6.05, 5.21, 0.59], [6.63, 8.39, 1.65], [10.99, 2.86, 0.19], [5.2, 8.87, 4.89], [1.32, 8.95, 5.58], [6.28, 1.64, 7.33], [6.71, 9.03, 8.28], [8.88, 11.26, 2.29], [5.29, 11.56, 2.41], [8.27, 10.52, 11.17], [10.98, 10.9, 6.33], [1.04, 5.99, 12.19], [9.21, 1.29, 9.73], [8.3, 6.94, 10.94], [8.59, 6.14, 7.38], [6.59, 3.99, 9.71], [1.44, 3.58, 2.55], [4.48, 2.44, 2.31], [0.86, 5.49, 5.36], [2.46, 11.11, 11.8], [9.27, 5.33, 2.16], [8.64, 3.27, 5.03], [2.13, 10.64, 2.87], [4.39, 11.51, 9.39], [2.2, 2.59, 11.44], [3.15, 7.87, 9.86], [3.02, 7.0, 2.68], [12.02, 0.79, 2.85], [11.74, 10.09, 0.75], [7.44, 1.55, 0.47], [11.8, 11.19, 9.8]]}}, "density": {"method": "The volume that VASP's r²SCAN gave after the learned potential's quench.", "known_error": "Against 31 measured amorphous metals it was 3% high on average, and its root-mean-square error in a change was 9%.", "g_per_cm3": 6.41}, "resistivity": {"method": "Calculated by the Kubo–Greenwood formula, in r²SCAN without spin, by our plane-wave PAW DFT code, at 500 eV on a shifted 3×3×3 mesh. The formula's delta function is broadened to a half-width of 0.1 eV at 1/e of its height. The conductivity is averaged over the axes. The structure is VASP's relaxed one, with no thermal motion, so the temperature enters only by the Fermi function. Spin–orbit coupling, localisation beyond the cell, and a real sample's impurities, voids and surfaces are left out.", "known_error": "It narrowly missed our bar on 93 measured amorphous metals with under 40% of Mn, Fe and Co. It was about 10% low on average, and the root-mean-square error of the logarithm was 26% (32% among films), against 53% for one constant. By a split made afterwards, the 71 that are based on transition metals give 21% against 28%, with 83% of clearly different pairs in the right order, where our bar is 85%. All ten that measure over 300 µΩ cm came out at 0.4 to 0.7 of that. Only one of the 93 held nitrogen, and none was a boride or phosphide of an early transition metal.", "at_300_k_microohm_cm": 143.0, "at_other_broadenings_microohm_cm": {"0.05 eV": 150.0, "0.2 eV": 143.0, "0.4 eV": 147.0}, "notes_on_the_results": {"cautions": ["Among the checked alloys that were calculated at 100 to 200 µΩ cm, one constant did as well as this method (22%), so a small difference from another such alloy may not be real."]}}, "density_of_states": {"method": "Our sums over the same levels, in r²SCAN without spin, by our plane-wave PAW DFT code, each broadened by exp(−x²/s²) with s = 0.15 eV, and counting both spins.", "known_error": "It wasn't checked against measurements. A measured Sommerfeld coefficient is larger than the bare one, by the electrons' coupling to vibrations and spins.", "at_the_fermi_level_per_ev_and_atom": 0.66}, "run_times": ["r²SCAN ground state and Kubo–Greenwood sums in our DFT code (100 atoms): 430 s on 16 vCPUs (AMD EPYC)."]}